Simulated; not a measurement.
{"formula": "Ba2MgSbAs", "space_group": "Cmc2_1", "property": "Bader charges", "method": {"name": "r²SCAN+rVV10, with Bader's analysis of the density", "program": "our DFT code", "known_error": "In our tests on over 100 crystals, our DFT code's and VASP's mean charges of an element differed by 0.01 e in the median, and by about 0.3 e at most, in perchlorates, where our DFT code's match a calculation with all the electrons."}, "notes": ["Sites are numbered by element in the order of the structure's list, and are given only where an element's atoms differ by 0.05 e or more.", "A Bader charge is not an oxidation state: in a salt it's usually smaller, and in an alloy it also counts how the atoms share the space.", "Our own script averages the atoms' charges, and gives any maximum of the density on a bond between two like atoms of a non-metal or metalloid to those atoms.", "The values leave out spin–orbit coupling.", "The remaining notes are on the crystal's structure and ground state.", "Without spin–orbit coupling, a narrow gap in r²SCAN+rVV10 of a compound of Sb, Te, Hg or Tl can be too wide as well as too narrow.", "With spin–orbit coupling a gap in r²SCAN+rVV10 is usually too narrow, so it needn't be nearer the real one than the gap without."], "values": {"mean_charges_e": {"Ba": 1.29, "Mg": 1.51, "Sb": -2.06, "As": -2.02}, "charges_of_unlike_sites_e": {"Ba1": 1.24, "Ba2": 1.34}, "mean_basin_volumes_Å3": {"Ba": 30.0, "Mg": 8.3, "Sb": 60.6, "As": 45.1}}, "structure": {"cell": {"a": 4.781, "b": 18.314, "c": 7.948}, "sites": [["Ba", "4a", 0, 0.0312, 0], ["Ba", "4a", 0, 0.1958, 0.2936], ["Mg", "4a", 0, 0.4087, 0.1375], ["Sb", "4a", 0, 0.1695, 0.723], ["As", "4a", 0, 0.4449, 0.7957]], "relaxed_in": "r²SCAN+rVV10", "starting_structure": "a calculated one from the Open Quantum Materials Database"}, "ground_state": {"method": "r²SCAN+rVV10", "program": "our DFT code", "energy_above_hull_meV_per_atom": 30, "magnetic_order": "none"}, "run_times": {"this_property": ["Our DFT code, r²SCAN+rVV10 single point with Bader charges (10 atoms, 144 k-points): 56 s on 4 vCPUs (AMD EPYC)."]}}